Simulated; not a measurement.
{"formula": "Tm2H4S", "space_group": "R-3m", "property": "electric field gradients and quadrupole couplings", "method": {"name": "r²SCAN", "program": "our DFT code", "known_error": "In our tests on 74 crystals, 83 quadrupole couplings of various elements lay typically 10% from the measured ones, and within 25% four times in five, though small ones can be far off."}, "notes": ["The gradients are for atoms at rest. Vzz is the tensor's principal value of largest size. A coupling is the size of eQVzz/h, for the isotope's tabulated quadrupole moment Q (Stone, IAEA, INDC(NDS)-0833, 2021). A site's number counts its element's sites in the structure's order.", "Our tests had no ²H.", "Any hyperfine field from the 4f moments of Tm is left out.", "The remaining notes are on the crystal's structure and ground state.", "Tm is calculated as trivalent, with its 4f electrons held in the core, so their moment and levels are left out. Its PAW file is pslibrary's, regenerated with an added f projector that was set by agreement with VASP.", "Tm's empty 4f level may really lie below the conduction band, and narrow the gap.", "The gap in r²SCAN is typically 20 to 30% too narrow, by our tests."], "values": {"sites": {"Tm": {"Vzz_1e21_V_per_m2": null}, "H1": {"Vzz_1e21_V_per_m2": 0.25, "asymmetry": 0.0, "isotope": "2H", "quadrupole_coupling_size_MHz": 0.017, "highest_NQR_line_MHz": 0.013}, "H2": {"Vzz_1e21_V_per_m2": -0.58, "asymmetry": 0.0, "isotope": "2H", "quadrupole_coupling_size_MHz": 0.04, "highest_NQR_line_MHz": 0.03}, "S": {"Vzz_1e21_V_per_m2": 1.48, "asymmetry": 0.0, "Vzz_axis": "along c (towards a neighbouring H)", "isotope": "33S", "quadrupole_coupling_size_MHz": 2.49, "highest_NQR_line_MHz": 1.24}}}, "structure": {"cell": {"a": 3.634, "c": 20.477}, "sites": [["Tm", "6c", 0, 0, 0.2433], ["H", "6c", 0, 0, 0.1378], ["H", "6c", 0, 0, 0.4329], ["S", "3a", 0, 0, 0]], "relaxed_in": "r²SCAN", "starting_structure": "a guess, made by putting other elements into another crystal's structure, and relaxing or resizing it with learned potentials"}, "ground_state": {"method": "r²SCAN", "program": "our DFT code", "energy_above_hull_meV_per_atom": 0, "magnetic_order_without_4f_moments": "none"}, "notes_on_the_results": {"notes": ["In 10²¹ V/m², Vzz comes out as +7.66 (asymmetry 0.00) at Tm. That isn't given as a value, since the 4f electrons are frozen as a round shell, which leaves out their own gradient.", "By Löwdin's projections, S's p orbital along the axis of Vzz holds 1.54 electrons, and the two across it 1.59 each on average. These counts move charge from anions to cations, so they compare only between sites with like neighbours, and to about 0.03 electron. In our tests an imbalance of under 0.2 electron followed the gradient poorly."]}, "run_times": {"this_property": ["Our DFT code, r²SCAN single point with electric field gradients (7 atoms, 500 k-points): 5 s on 4 vCPUs (Intel Xeon).", "Our DFT code, r²SCAN single point (7 atoms, 500 k-points): 6 s on 4 vCPUs (Intel Xeon).", "Together these used 44 vCPU-seconds."]}}